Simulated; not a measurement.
{"formula": "AgHg2InSe4", "space_group": "Cm", "property": "effective masses", "method": {"name": "HSE06 with spin–orbit coupling and without phonons, as the bare bands' conductivity masses, averaged over each edge's carriers at 300 K", "program": "dft"}, "notes": ["The remaining notes are on the crystal's structure and ground state.", "r²SCAN+rVV10 puts Cu's and Ag's filled d levels too high, so such a compound's gap is typically 0.6 to 1.1 eV too narrow, and can close."], "caution": "Some of these results are doubtful; see the notes after them.", "structure": {"cell": {"a": 15.786, "b": 4.29, "c": 7.438, "beta": 116.58}, "sites": [["Ag", "2a", 0, 0, 0], ["Hg", "2a", 0.2285, 0, 0.8406], ["Hg", "2a", 0.7594, 0, 0.4211], ["In", "2a", 0.4927, 0, 0.4447], ["Se", "2a", 0.0417, 0, 0.6841], ["Se", "2a", 0.3079, 0, 0.2674], ["Se", "2a", 0.57, 0, 0.2079], ["Se", "2a", 0.8151, 0, 0.8065]], "relaxed_in": "r²SCAN+rVV10", "starting_structure": "a calculated one, made by putting other elements into a structure from the Materials Project or the Crystallography Open Database and relaxing it with the learned potential PET-OMat"}, "values": {"electron_mass_mₑ": 0.064, "electron_mass_in_the_lightest_direction_mₑ": 0.054, "electron_mass_in_the_heaviest_direction_mₑ": 0.078, "electron_density_of_states_mass_mₑ": 0.054, "effective_density_of_conduction_states_at_300_K_per_cm3": 3.1e+17, "hole_mass_mₑ": 0.41, "hole_mass_in_the_lightest_direction_mₑ": 0.17, "hole_mass_in_the_heaviest_direction_mₑ": 1.7, "hole_density_of_states_mass_mₑ": 0.58, "effective_density_of_valence_states_at_300_K_per_cm3": 1.1e+19}, "ground_state": {"method": "r²SCAN+rVV10", "program": "dft", "energy_above_hull_meV_per_atom": 29, "magnetic_order": "none"}, "notes_on_the_results": {"notes": ["Electrons at 300 K, from the DFT code's levels in HSE06, with spin–orbit coupling. The sums are on a k-mesh of 147,840 points, calculated only where there are carriers. HSE06's levels were found at 154 distinct points, and give a gap of 0.20 eV. The electrons lie in one valley at Γ.", "Over all their valleys, the conductivity mass is 0.054 mₑ along b, 0.064 at 13° from a and 0.078 at 13° from the normal to the ab plane, with a harmonic mean of 0.064. The density-of-states mass is 0.054 mₑ, and so the complexity factor is 0.8, which is that mass over the conductivity mass's harmonic mean in all three directions, both unrounded, to the power 3/2. Among the calculated states within 0.1 eV of the edge, the next band lies at least 1.23 eV higher at the same wavevector.", "By our limits, HSE06 was made self-consistent on a thinned k-mesh here. In our tests such a mesh left light masses up to 7% off where the direct gap was under 0.8 eV.", "The least direct gap is only 0.20 eV. Light masses often go nearly as that gap, and then share HSE06's error in it. Their mean at 300 K can be well above the mass at the edge itself.", "Holes at 300 K, from the DFT code's levels in HSE06, with spin–orbit coupling. The sums are on a k-mesh of 21,120 points, calculated only where there are carriers. HSE06's levels were found at 621 distinct points, and give a gap of 0.21 eV. The holes lie in one valley at Γ.", "Over all their valleys, the conductivity mass is 0.17 mₑ along b, 1.52 at 2° from the normal to the ab plane and 1.69 at 2° from a, with a harmonic mean of 0.41. The density-of-states mass is 0.58 mₑ, and so the complexity factor is 1.7, which is that mass over the conductivity mass's harmonic mean in all three directions, both unrounded, to the power 3/2. Among the calculated states within 0.1 eV of the edge, the next band lies at least 0.12 eV lower at the same wavevector. At the centre of the edge's valley, the two are 0.27 eV apart.", "The least direct gap is only 0.21 eV. Light masses often go nearly as that gap, and then share HSE06's error in it. Their mean at 300 K can be well above the mass at the edge itself."], "on_the_method": {"known_error": "We have no test on so narrow a gap, and in our tests on 15 crystals without moments and with gaps over 1 eV, HSE06's electron masses were typically 10% from the measured ones, while holes' are less sure."}}, "run_times": {"this_property": ["HSE06 single point with band energies, 3 runs (8 atoms, 80 k-points): from 46 s (bands at 5 k-points) to 92 s (bands at 3 k-points) on 16 vCPUs, summing to 3.1 min.", "HSE06 single point (8 atoms, 80 k-points): 96 s on 16 vCPUs (AMD EPYC).", "r²SCAN single point with band energies, 2 runs (8 atoms, 36 k-points, bands at 55 k-points): 19 to 20 s each on 4 vCPUs (AMD EPYC).", "HSE06+SOC single point with band energies, 93 runs (8 atoms, 36 k-points): from 2.5 min (bands at 9 k-points) to 6.4 min (bands at 10 k-points) on 32 vCPUs (AMD EPYC), summing to 5.6 h.", "Together these used 180 vCPU-hours."]}}